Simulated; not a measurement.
{"formula": "Zn2ScO2(PO4)", "space_group": "C2/c", "property": "orbital make-up of the electronic states", "method": {"name": "r²SCAN, with Löwdin's projections of the states", "program": "our DFT code", "known_error": "In our tests on 61 crystals, our DFT code and VASP agreed within 0.05 eV on a centre and 1 point on a share nine times in ten, but another choice of orbitals often changes a share by 10 to 60% of itself, and typically moves a centre by 0.1 eV, or by 0.3 for an early metal's d and 0.7 for a metal's p."}, "notes": ["Our DFT code projects the states on free atoms' orbitals, made orthogonal by Löwdin's method, and our own script averages over energy, so counts and shares are approximate.", "A shell's centre is the mean energy of the middle 80% of its filled states, over all its element's atoms, and its marks are the means around their 10% and 90% points. Its count includes its share of the bonds, so a formally empty shell has one too.", "What a shell has below the lowest energy that is counted, as in the 2s bands of N, O and F, is left out, so its count can be short.", "In our tests against measurement (in arXiv:1505.05245 and arXiv:2007.11150), r²SCAN put the d states of Zn and Cd 1.6 to 3.2 eV too high.", "Energies are from the valence-band top, and states are counted down to −12 eV, or −17 for Zn 3d. A shell may have gaps between its marks, so its centre is a mean and needn't be a level. Weight in a distant band can pull a mark far out, and the centre too.", "The shares of the highest filled and the lowest empty state are means over any states that are degenerate with them. Those within 0.3 eV can differ, since a flatter band nearby can outweigh that state.", "The d shell of Sc is wide enough to take in part of the neighbours' states, so its weight in the filled states can be too high.", "The remaining notes are on the crystal's structure and ground state.", "The gap in r²SCAN is typically 20 to 30% too narrow, by our tests."], "caution": "Some of these results are doubtful; see the notes after them.", "structure": {"cell": {"a": 12.086, "b": 6.051, "c": 6.545, "beta": 105.5}, "sites": [["Zn", "8f", 0.2383, 0.0975, 0.1521], ["Sc", "4e", 0, 0.8465, 0.25], ["P", "4e", 0, 0.3499, 0.25], ["O", "8f", 0.0123, 0.1895, 0.0756], ["O", "8f", 0.1008, 0.507, 0.323], ["O", "8f", 0.183, 0.0966, 0.8336]], "relaxed_in": "r²SCAN", "starting_structure": "a calculated one from the Alexandria database"}, "values": {"filled_shells": {"Zn 3d": {"electrons_per_atom": 9.9, "centre_eV": -4.23, "lower_mark_eV": -5.2, "upper_mark_eV": -2.1}, "Sc 3d": {"electrons_per_atom": 1.1, "centre_eV": -3.33, "lower_mark_eV": -6.6, "upper_mark_eV": -1.0}, "P 3p": {"electrons_per_atom": 1.0, "centre_eV": -5.81, "lower_mark_eV": -6.8, "upper_mark_eV": -3.2}, "O 2p": {"electrons_per_atom": 5.1, "centre_eV": -3.03, "lower_mark_eV": -6.5, "upper_mark_eV": -0.7}}, "shares_within_0.3_eV_of_the_valence_band_top_percent": {"O 2p": 78, "Zn 3d": 18, "Sc 3d": 1, "the rest": 3}, "shares_within_0.3_eV_of_the_conduction_band_bottom_percent": {"O 2p": 7, "Sc 3d": 3, "Zn 3d": 1, "the rest": 89}, "shares_of_the_highest_filled_state_percent": {"O 2p": 76, "Zn 3d": 21, "Sc 3d": 1, "the rest": 2}, "shares_of_the_lowest_empty_state_percent": {"O 2p": 5, "Sc 3d": 2, "Zn 3d": 1, "the rest": 92}}, "ground_state": {"method": "r²SCAN", "program": "our DFT code", "energy_above_hull_meV_per_atom": 71, "magnetic_order": "none"}, "notes_on_the_results": {"notes": ["The rest of the states lies in shells that aren't named, such as most elements' outer s, or in no orbital, as between the atoms. At the conduction-band bottom it is so large that the named shells are a poor description. Most metals' empty p shells aren't projected on, so their neighbours' counts and shares take in part of that weight.", "The remaining notes are on the crystal's structure and ground state.", "The crystal's relaxation moved far from the starting structure."]}, "run_times": {"this_property": ["Our DFT code, r²SCAN single point with density of states (20 atoms, 100 k-points, 1,089-point k-mesh for the density of states): 43 s on 16 vCPUs (AMD EPYC)."]}}